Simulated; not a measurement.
{"formula": "YbH2", "space_group": "P6_3/mmc", "property": "electric field gradients and quadrupole couplings", "method": {"name": "r²SCAN", "program": "dft", "known_error": "In our tests on 74 crystals, 83 quadrupole couplings of various elements lay typically 10% from the measured ones, and within 25% four times in five, though small ones can be far off."}, "notes": ["The gradients are for atoms at rest. Vzz is the tensor's principal value of largest size. A coupling is the size of eQVzz/h, for the isotope's tabulated quadrupole moment Q (Stone, IAEA, INDC(NDS)-0833, 2021). A site's number counts its element's sites in the structure's order.", "Spin–orbit coupling is left out, which can move the gradients at and beside Yb. In our tests it moved some heavy elements' by next to nothing, and Bi's in Bi₂Se₃ by over half.", "Our tests had no ²H.", "The remaining notes are on the crystal's structure and ground state.", "r²SCAN binds trivalent Yb too weakly, by about 0.6 eV for each Yb atom beyond its usual error, and divalent YbCl₂ by 0.4, in our tests against measurement."], "caution": "The crystal's structure or ground state is in some doubt; see the notes after the results.", "values": {"sites": {"Yb": {"Vzz_1e21_V_per_m2": null}, "H1": {"Vzz_1e21_V_per_m2": -0.03}, "H2": {"Vzz_1e21_V_per_m2": -0.4, "asymmetry": 0.0, "Vzz_axis": "along c", "isotope": "2H", "quadrupole_coupling_size_MHz": 0.028, "highest_NQR_line_MHz": 0.021}}}, "structure": {"cell": {"a": 3.727, "c": 5.21}, "sites": [["Yb", "2c", "1/3", "2/3", 0.25], ["H", "2a", 0, 0, 0], ["H", "2d", "1/3", "2/3", 0.75]], "relaxed_in": "r²SCAN", "starting_structure": "a calculated one from the Open Quantum Materials Database"}, "ground_state": {"method": "r²SCAN", "program": "dft", "energy_above_hull_meV_per_atom": 58, "magnetic_order": "none"}, "notes_on_the_results": {"notes": ["In 10²¹ V/m², Vzz comes out as +18.0 (asymmetry 0.00) at Yb. That isn't given as a value, since the f shell may be partly filled, and this calculation can't be relied on for which of its orbitals are filled.", "At H1 the asymmetry comes out as 0.00, with Vzz along c (towards a neighbouring H), and 2H's coupling and highest NQR line as 0.0021 and 0.0016 MHz. Only Vzz is given as a value, and it shows only that the gradient is near zero, since in a metal so small a one may be mostly the k-mesh's noise.", "The remaining notes are on the crystal's structure and ground state.", "The crystal lies 58 meV per atom above another structure of this formula, one from the Materials Project in space group Fm-3m.", "r²SCAN puts ytterbium's filled 4f states too high, which often closes a gap. In that functional the crystal's electrons nearly fill whole bands, so the real one may well be a semiconductor.", "Spin–orbit coupling takes the ground state's density of states at the Fermi level from 0.13 to 0.26 per eV per atom."]}, "run_times": {"this_property": ["r²SCAN single point with electric field gradients, 2 runs (6 atoms): 13 s (3,468 k-points) and 24 s (7,744 k-points) on 4 vCPUs (AMD EPYC)."]}}